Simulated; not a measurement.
{"formula": "Cs2NaInH6", "space_group": "Fm-3m", "property": "Bader charges", "method": {"name": "r²SCAN, with Bader's analysis of the density", "program": "our DFT code", "known_error": "In our tests on over 100 crystals, our DFT code's and VASP's mean charges of an element differed by 0.01 e in the median, and by about 0.3 e at most, in perchlorates, where our DFT code's match a calculation with all the electrons."}, "notes": ["A Bader charge is not an oxidation state: in a salt it's usually smaller, and in an alloy it also counts how the atoms share the space.", "Our own script averages the atoms' charges, and gives any maximum of the density on a bond between two like atoms of a non-metal or metalloid to those atoms.", "The remaining notes are on the crystal's structure and ground state.", "The gap in r²SCAN is typically 20 to 30% too narrow, by our tests."], "structure": {"cell": {"a": 8.855}, "sites": [["Cs", "8c", 0.25, 0.25, 0.25], ["Na", "4a", 0, 0, 0], ["In", "4b", 0.5, 0.5, 0.5], ["H", "24e", 0.277, 0, 0]], "relaxed_in": "r²SCAN", "starting_structure": "a calculated one from the Materials Project"}, "values": {"mean_charges_e": {"Cs": 0.75, "Na": 0.84, "In": 1.21, "H": -0.59}, "mean_basin_volumes_Å3": {"Cs": 34.9, "Na": 10.6, "In": 17.1, "H": 12.7}}, "ground_state": {"method": "r²SCAN", "program": "our DFT code", "energy_above_hull_meV_per_atom": 3, "magnetic_order": "none"}, "run_times": {"this_property": ["Our DFT code, r²SCAN single point with Bader charges (10 atoms, 6×6×6 k-mesh): 9 s on 4 vCPUs (Intel Xeon)."]}}